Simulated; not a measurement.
{"material": "amorphous Al₂Mg₂O₅ on Ge", "family": "amorphous insulators on silicon, germanium and other cubic channels", "design": {"channel": "Ge", "host": "Mg", "guest": "Al", "share": 0.5, "nitrogen": 0}, "what": "one cell of amorphous Al₂Mg₂O₅", "formula": "Al28Mg28O70", "method": "Quenched from the melt with the learned potential PET-MAD, which also gave the vibrations, and relaxed with its cell in r²SCAN (our DFT code). The gap with vibrations is from one snapshot, so its difference from the gap at rest is noisy. A gap is at Γ. It passes over one filled level for every 20 anions, and up to as many empty ones that are spread over fewer than ten atoms. The optical permittivity is from r²SCAN in VASP.", "check_against_measurements": {"summary": "This method failed its check, against internal photoemission from one group on 12 channels and photoemission from seven groups on silicon. Between channels, a change in the insulator's conduction edge over the channel's valence edge was 0.68 eV off (root mean square), where 0.5 was allowed and predicting no change gives 0.70. A change of insulator was 0.69 eV off for electrons, against 0.64, and 0.87 for holes, against 0.92. Without silica, both were about twice as far off as predicting no change. Against internal photoemission, the conduction edges of insulators other than silica lay 0.5 eV too low on silicon, on average, and 0.5 eV too high on germanium. Barriers for holes were 0.7 eV too high on average, and Al₂O₃'s and HfO₂'s on silicon 0.9 to 2.3 eV too high. Nine of the alloy channels weren't compared, SiGe among them. The channel's gap, which the barrier for electrons subtracts, is unchecked, as are the density, the permittivity and the bonds.", "properties": {}}, "caveats": ["By our own rule, a cell is partly crystallised if its cations' strongest Bragg peak is over half a perfect crystal's. Glassy ones have 0.15 to 0.4 of it, and some lie between.", "The hybrid's gaps of these glasses can miss those of real films by about 2 eV either way. Silica's is 9.9 eV against a measured 8.9 (Afanas'ev and Stesmans, 2000)."], "quench_ps": 14.1, "partly_crystallised": false, "density_g_cm3": 2.742, "optical_permittivity_zz": 2.629, "gap_ev": {"r2scan": 3.822, "hse06": 4.861, "dielectric_dependent_pbe0": 6.867, "dielectric_dependent_pbe0_with_vibrations": 6.646}, "cations": {"Al": {"anions_around": 4.179, "median_bond_angstrom": 1.771}, "Mg": {"anions_around": 4.357, "median_bond_angstrom": 2.015}}, "largest_force_left_ev_angstrom": 0.028, "structure_from_learned_potential": {"lattice_angstrom": [[11.545, 0.0, 0.0], [0.0, 11.545, 0.0], [0.0, 0.0, 11.545]], "sites_fractional": [["Mg", 0.2667, 0.8914, 0.9145], ["O", 0.5561, 0.8642, 0.3853], ["O", 0.1894, 0.3001, 0.8384], ["O", 0.862, 0.8646, 0.5005], ["O", 0.25, 0.6169, 0.9784], ["O", 0.1495, 0.7966, 0.8164], ["O", 0.1838, 0.1958, 0.3672], ["Mg", 0.5944, 0.7569, 0.0189], ["O", 0.6356, 0.4525, 0.98], ["Mg", 0.1388, 0.6107, 0.8562], ["O", 0.8358, 0.4793, 0.8514], ["O", 0.2548, 0.9219, 0.3558], ["O", 0.8965, 0.5988, 0.5458], ["O", 0.3505, 0.1891, 0.7202], ["Al", 0.6832, 0.5637, 0.8912], ["O", 0.5784, 0.8094, 0.6822], ["Mg", 0.8448, 0.6486, 0.262], ["Al", 0.9428, 0.4829, 0.4627], ["Mg", 0.7602, 0.9768, 0.9248], ["Mg", 0.4167, 0.5626, 0.2089], ["O", 0.8877, 0.3525, 0.5171], ["Mg", 0.6706, 0.3836, 0.1384], ["Mg", 0.4074, 0.5356, 0.944], ["Al", 0.9232, 0.9772, 0.4236], ["Mg", 0.2839, 0.3175, 0.4243], ["Mg", 0.8231, 0.912, 0.6646], ["Al", 0.1959, 0.5052, 0.5673], ["Mg", 0.3409, 0.9317, 0.2051], ["O", 0.4671, 0.5921, 0.6239], ["Al", 0.0775, 0.3032, 0.9407], ["Al", 0.5518, 0.6665, 0.727], ["Al", 0.5589, 0.9188, 0.7922], ["Mg", 0.4985, 0.8816, 0.5413], ["O", 0.0655, 0.991, 0.4761], ["Mg", 0.0923, 0.2665, 0.2463], ["Mg", 0.3458, 0.0195, 0.7113], ["Al", 0.9566, 0.7417, 0.5283], ["O", 0.2362, 0.0652, 0.181], ["O", 0.6937, 0.0157, 0.7488], ["O", 0.8636, 0.4785, 0.3261], ["Mg", 0.5702, 0.4424, 0.636], ["O", 0.9346, 0.1986, 0.2544], ["Al", 0.9269, 0.5363, 0.9609], ["O", 0.5826, 0.2595, 0.6515], ["Mg", 0.2141, 0.7444, 0.6697], ["O", 0.6426, 0.8739, 0.1809], ["Al", 0.5927, 0.976, 0.289], ["O", 0.1792, 0.5805, 0.6962], ["O", 0.675, 0.2335, 0.8696], ["O", 0.3105, 0.8414, 0.0693], ["Mg", 0.0094, 0.0414, 0.8804], ["Al", 0.4041, 0.3031, 0.1123], ["O", 0.1079, 0.7732, 0.54], ["Al", 0.3368, 0.2656, 0.8568], ["Al", 0.9143, 0.2187, 0.5796], ["O", 0.8595, 0.8028, 0.1756], ["O", 0.5635, 0.454, 0.2548], ["O", 0.6721, 0.5654, 0.7293], ["O", 0.9067, 0.5746, 0.1099], ["Mg", 0.8961, 0.7515, 0.0184], ["O", 0.2187, 0.9713, 0.624], ["O", 0.3605, 0.4457, 0.0826], ["Al", 0.2107, 0.881, 0.4927], ["Al", 0.2148, 0.1231, 0.0461], ["O", 0.468, 0.0451, 0.2541], ["O", 0.2754, 0.5771, 0.4587], ["O", 0.1122, 0.2364, 0.0744], ["Mg", 0.3411, 0.1343, 0.3145], ["Al", 0.5736, 0.3218, 0.9378], ["Al", 0.2261, 0.7208, 0.0943], ["Mg", 0.1911, 0.4901, 0.0959], ["O", 0.4267, 0.2239, 0.4605], ["O", 0.3375, 0.2092, 0.0018], ["O", 0.0777, 0.4329, 0.2162], ["O", 0.6231, 0.4525, 0.4791], ["Mg", 0.7543, 0.3747, 0.421], ["O", 0.6947, 0.257, 0.3244], ["O", 0.8153, 0.0417, 0.0712], ["Al", 0.9943, 0.808, 0.8089], ["O", 0.9788, 0.9551, 0.2812], ["Mg", 0.8446, 0.5983, 0.7096], ["O", 0.5101, 0.6917, 0.1521], ["O", 0.2607, 0.3715, 0.5794], ["Mg", 0.1308, 0.038, 0.3188], ["O", 0.8391, 0.3521, 0.101], ["O", 0.9952, 0.704, 0.3453], ["O", 0.6213, 0.8915, 0.9252], ["Mg", 0.144, 0.5927, 0.3396], ["O", 0.4802, 0.6438, 0.375], ["Al", 0.395, 0.6528, 0.5012], ["O", 0.8218, 0.2192, 0.698], ["O", 0.5491, 0.2736, 0.08], ["Al", 0.6824, 0.1707, 0.7299], ["O", 0.6933, 0.6598, 0.3223], ["O", 0.7444, 0.0224, 0.3032], ["Al", 0.6003, 0.5494, 0.367], ["Mg", 0.1921, 0.2616, 0.6741], ["O", 0.4476, 0.3697, 0.8612], ["O", 0.0547, 0.1809, 0.6283], ["O", 0.4842, 0.0323, 0.6138], ["O", 0.2483, 0.6191, 0.2084], ["O", 0.9834, 0.9726, 0.7216], ["O", 0.3729, 0.2937, 0.2595], ["O", 0.5277, 0.6404, 0.8776], ["Al", 0.7871, 0.9376, 0.1773], ["Al", 0.462, 0.1823, 0.6001], ["O", 0.0827, 0.7713, 0.1142], ["Al", 0.9281, 0.4421, 0.1871], ["Al", 0.0795, 0.03, 0.6206], ["O", 0.3437, 0.7922, 0.549], ["Al", 0.5785, 0.7522, 0.2758], ["O", 0.9147, 0.8926, 0.9128], ["O", 0.0582, 0.4535, 0.9613], ["O", 0.8653, 0.1163, 0.4706], ["Mg", 0.83, 0.3072, 0.8489], ["O", 0.9556, 0.2112, 0.9139], ["O", 0.9789, 0.6637, 0.89], ["Mg", 0.5286, 0.3011, 0.3396], ["O", 0.4084, 0.9238, 0.8237], ["Mg", 0.8986, 0.1906, 0.0862], ["Al", 0.0039, 0.8118, 0.234], ["O", 0.7472, 0.6772, 0.9656], ["O", 0.1724, 0.0381, 0.9282], ["Al", 0.8094, 0.1602, 0.3283], ["O", 0.9052, 0.7596, 0.6921], ["O", 0.0886, 0.4801, 0.4602]]}, "structure_after_r2scan": {"lattice_angstrom": [[11.503, -0.001, 0.222], [-0.001, 11.725, -0.117], [0.222, -0.117, 11.482]], "sites_fractional": [["Mg", 0.2669, 0.8899, 0.913], ["O", 0.555, 0.8601, 0.387], ["O", 0.1876, 0.2959, 0.8405], ["O", 0.865, 0.8648, 0.5033], ["O", 0.2483, 0.6118, 0.9821], ["O", 0.1513, 0.7943, 0.8151], ["O", 0.1783, 0.1895, 0.3602], ["Mg", 0.5881, 0.7602, 0.0227], ["O", 0.624, 0.4603, 0.9747], ["Mg", 0.1414, 0.6112, 0.8581], ["O", 0.8341, 0.4803, 0.8504], ["O", 0.2577, 0.9133, 0.35], ["O", 0.8966, 0.6004, 0.5417], ["O", 0.3515, 0.1922, 0.7159], ["Al", 0.6816, 0.5691, 0.8912], ["O", 0.5805, 0.8113, 0.6848], ["Mg", 0.8505, 0.6498, 0.2624], ["Al", 0.9456, 0.4842, 0.4562], ["Mg", 0.7578, 0.976, 0.926], ["Mg", 0.4125, 0.5646, 0.2221], ["O", 0.8994, 0.3508, 0.5092], ["Mg", 0.6635, 0.4003, 0.129], ["Mg", 0.4104, 0.5367, 0.9519], ["Al", 0.9296, 0.9746, 0.4269], ["Mg", 0.2771, 0.311, 0.4187], ["Mg", 0.8271, 0.9108, 0.6687], ["Al", 0.1936, 0.5043, 0.5642], ["Mg", 0.3484, 0.9278, 0.197], ["O", 0.4691, 0.5947, 0.6321], ["Al", 0.074, 0.2992, 0.9464], ["Al", 0.5541, 0.671, 0.731], ["Al", 0.5607, 0.9205, 0.7967], ["Mg", 0.5009, 0.8811, 0.5461], ["O", 0.0711, 0.9832, 0.4786], ["Mg", 0.0805, 0.2588, 0.2451], ["Mg", 0.3471, 0.0235, 0.7095], ["Al", 0.9575, 0.741, 0.5212], ["O", 0.2445, 0.0591, 0.1737], ["O", 0.6926, 0.0191, 0.7509], ["O", 0.8617, 0.4801, 0.326], ["Mg", 0.5741, 0.4462, 0.6402], ["O", 0.9206, 0.1992, 0.2515], ["Al", 0.927, 0.5337, 0.9582], ["O", 0.5855, 0.2588, 0.647], ["Mg", 0.2121, 0.7392, 0.6639], ["O", 0.6415, 0.8691, 0.1794], ["Al", 0.5906, 0.9701, 0.2922], ["O", 0.1744, 0.5801, 0.6948], ["O", 0.6738, 0.2399, 0.8654], ["O", 0.3179, 0.8345, 0.0621], ["Mg", 0.0089, 0.0392, 0.8873], ["Al", 0.3998, 0.307, 0.1111], ["O", 0.1155, 0.7635, 0.5261], ["Al", 0.3357, 0.2677, 0.8545], ["Al", 0.9205, 0.2191, 0.5734], ["O", 0.8613, 0.806, 0.176], ["O", 0.5645, 0.4503, 0.2631], ["O", 0.6754, 0.5721, 0.7309], ["O", 0.9051, 0.5731, 0.1088], ["Mg", 0.8894, 0.7483, 0.0173], ["O", 0.2206, 0.9704, 0.6239], ["O", 0.3584, 0.4491, 0.0918], ["Al", 0.2146, 0.8808, 0.4913], ["Al", 0.2173, 0.1206, 0.0429], ["O", 0.4702, 0.0399, 0.2534], ["O", 0.2853, 0.5776, 0.4659], ["O", 0.1096, 0.226, 0.0731], ["Mg", 0.342, 0.1329, 0.3061], ["Al", 0.5701, 0.327, 0.9338], ["Al", 0.2298, 0.7197, 0.096], ["Mg", 0.187, 0.494, 0.1065], ["O", 0.4226, 0.2248, 0.4584], ["O", 0.3378, 0.2125, 0.9991], ["O", 0.0693, 0.4187, 0.207], ["O", 0.6361, 0.4636, 0.4863], ["Mg", 0.7574, 0.3708, 0.423], ["O", 0.6882, 0.245, 0.3481], ["O", 0.8103, 0.0404, 0.0713], ["Al", 0.9963, 0.8057, 0.8099], ["O", 0.9844, 0.9577, 0.2815], ["Mg", 0.8492, 0.6009, 0.7091], ["O", 0.5051, 0.6897, 0.1572], ["O", 0.246, 0.3688, 0.5729], ["Mg", 0.1376, 0.0308, 0.3155], ["O", 0.8283, 0.3556, 0.1], ["O", 0.9918, 0.7147, 0.346], ["O", 0.6205, 0.8902, 0.9267], ["Mg", 0.1542, 0.633, 0.3671], ["O", 0.4871, 0.642, 0.3808], ["Al", 0.4023, 0.6528, 0.5099], ["O", 0.8244, 0.2217, 0.6932], ["O", 0.5471, 0.2827, 0.0777], ["Al", 0.6838, 0.1728, 0.7259], ["O", 0.6951, 0.658, 0.3141], ["O", 0.7407, 0.0164, 0.3054], ["Al", 0.6083, 0.5485, 0.3702], ["Mg", 0.1914, 0.2603, 0.6752], ["O", 0.4449, 0.3724, 0.8595], ["O", 0.0573, 0.1784, 0.6252], ["O", 0.4855, 0.0355, 0.6041], ["O", 0.2442, 0.6265, 0.2167], ["O", 0.9842, 0.9734, 0.7256], ["O", 0.3711, 0.2909, 0.2586], ["O", 0.5249, 0.6463, 0.8814], ["Al", 0.7842, 0.9357, 0.1755], ["Al", 0.4656, 0.1828, 0.5938], ["O", 0.0872, 0.7732, 0.1119], ["Al", 0.923, 0.4405, 0.1834], ["Al", 0.0814, 0.0302, 0.6228], ["O", 0.3468, 0.7916, 0.5518], ["Al", 0.5785, 0.7476, 0.2777], ["O", 0.9123, 0.8884, 0.915], ["O", 0.0538, 0.4482, 0.96], ["O", 0.8706, 0.1117, 0.4708], ["Mg", 0.8322, 0.3082, 0.8457], ["O", 0.9511, 0.2106, 0.9162], ["O", 0.9781, 0.6611, 0.8886], ["Mg", 0.5277, 0.2947, 0.3345], ["O", 0.41, 0.9333, 0.8228], ["Mg", 0.8808, 0.1933, 0.087], ["Al", 0.0039, 0.8165, 0.2308], ["O", 0.7422, 0.6791, 0.9697], ["O", 0.1741, 0.0348, 0.9258], ["Al", 0.8034, 0.1517, 0.3357], ["O", 0.912, 0.7602, 0.691], ["O", 0.0917, 0.4972, 0.4524]]}, "run_times": ["r²SCAN and HSE06 on the channel's crystal in our DFT code (8 atoms): 44 s on 16 vCPUs (Intel Xeon).", "melt, quench and vibrations of the glass with PET-MAD, 6 runs (126 atoms): 1,269 to 2,663 s each on 4 vCPUs (AMD EPYC, Intel Xeon).", "r²SCAN relaxation of the glass in our DFT code, 6 runs (126 atoms): 90 to 244 s each on 16 vCPUs (AMD EPYC, Intel Xeon).", "levels of the glass in our DFT code, once with HSE06 and twice with dielectric-dependent PBE0, 6 runs (126 atoms): 185 to 324 s each on 16 vCPUs (AMD EPYC).", "melt and quench of the insulator on the channel with PET-MAD, 10 runs (257 atoms): 629 to 1,171 s each on 16 vCPUs (AMD EPYC, Intel Xeon).", "r²SCAN relaxation of the stack in our DFT code, 10 runs (257 atoms): 228 to 508 s each on 16 vCPUs (AMD EPYC, Intel Xeon)."]}